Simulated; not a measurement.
{"formula": "La3ZnGe2", "space_group": "Pnma", "property": "relaxed structure and formation energy", "method": {"name": "r²SCAN", "program": "dft", "known_error": "On alloys and other crystals with few anions or none in our tests, it missed measured formation enthalpies by 0.05 eV per atom and volumes by 1.5% on average. Its competing phases and elements may have used any of our builds. Put on one zero, their energies agreed within 0.13 meV per atom in nine of ten, but about one magnetic run in fifty ended in another state."}, "notes": ["A learned potential took the relaxation's first steps, and DFT finished it. No distortion of lower symmetry was looked for, except any that an order of spins or orbitals brings, so the crystal may be unstable against one.", "The hull is built from a list of measured and predicted phases of these elements, in the same method. Most of those were relaxed by a learned potential and then loosely by DFT, which in a few left the potential's cell as it was.", "The states at the Fermi level are averaged over about 0.1 eV.", "A label such as La1 counts that element's sites, in the structure's order.", "The formation energy is relative to double hcp La, hcp Zn and diamond Ge.", "Our list of phases has no other structure of this formula, so none was compared.", "r²SCAN can give a metal moments that are too large, or that the real one lacks, and can choose the wrong order."], "structure": {"cell": {"a": 12.298, "b": 4.369, "c": 12.196}, "sites": [["La", "4c", 0.059, 0.25, 0.1176], ["La", "4c", 0.1953, 0.25, 0.8015], ["La", "4c", 0.3771, 0.25, 0.0652], ["Zn", "4c", 0.1416, 0.25, 0.3559], ["Ge", "4c", 0.3018, 0.25, 0.4952], ["Ge", "4c", 0.4683, 0.25, 0.8221]], "relaxed_in": "r²SCAN", "before_relaxation": {"source": "a calculated one from the Alexandria database", "space_group": "Pnma", "cell": {"a": 12.329, "b": 4.383, "c": 12.065}, "sites": [["La", "4c", 0.0588, 0.25, 0.1159], ["La", "4c", 0.1987, 0.25, 0.7971], ["La", "4c", 0.3771, 0.25, 0.0643], ["Zn", "4c", 0.1382, 0.25, 0.3589], ["Ge", "4c", 0.3037, 0.25, 0.4939], ["Ge", "4c", 0.4707, 0.25, 0.8175]]}}, "values": {"formation_energy_eV_per_atom": -0.789, "energy_above_hull_meV_per_atom": 54, "cohesive_energy_eV_per_atom": 4.29, "band_gap_eV": 0.0, "states_at_fermi_level_per_eV_per_atom": 0.48, "unenhanced_sommerfeld_coefficient_mJ_per_K2_per_mol_of_atoms": 1.13, "density_g_per_cm3": 6.36, "volume_Å3_per_atom": 27.3, "magnetic_order": "ferromagnetic", "kind_of_order_is_decided_in_this_method": true, "net_moment_μB_per_formula_unit": 1.03, "dimensions_of_bonding": 3, "is_polar": false, "nearest_neighbours_Å": {"Zn–Ge": 2.6, "La–Zn": 3.04, "La–Ge": 3.15}, "neighbours": {"La1": "1 Zn at 3.08 Å, 5 Ge (2 at 3.15, 2 at 3.33 and 1 at 3.45 Å) and 5 La (2 at 3.89, 2 at 3.94 and 1 at 3.96 Å)", "La2": "2 Zn at 3.04 Å, 4 Ge (1 at 3.17, 2 at 3.22 and 1 at 3.37 Å) and 5 La (2 at 3.72, 1 at 3.92 and 2 at 3.94 Å) [1 more Ge at 3.96 Å]", "La3": "5 Ge (1 at 3.17, 2 at 3.21 and 2 at 3.22 Å), 3 Zn (2 at 3.37 and 1 at 3.39 Å) and 6 La at 3.72 to 4.06 Å", "Zn": "3 Ge at 2.60 Å and 6 La at 3.04 to 3.39 Å", "Ge1": "1 Zn at 2.60 Å and 7 La (2 at 3.15, 4 at 3.22 and 1 at 3.45 Å) [1 more La at 3.96 Å]", "Ge2": "2 Zn at 2.60 Å (114° apart) and 7 La at 3.17 to 3.37 Å"}, "lowest_mixture_of_other_formulas": [{"formula": "La4Ge3", "space_group": "I-43d", "share_of_atoms": 0.742, "formation_energy_eV_per_atom": -0.974, "structure_is_by_analogy": true}, {"formula": "LaZn2", "space_group": "Imma", "share_of_atoms": 0.136, "formation_energy_eV_per_atom": -0.4, "structure_is_from": "the Materials Project"}, {"formula": "La2Zn5Ge", "space_group": "Cmcm", "share_of_atoms": 0.121, "formation_energy_eV_per_atom": -0.537, "structure_is_by_analogy": true}], "energy_above_that_mixture_meV_per_atom": 54}, "run_times": {"relaxation_and_ground_state": ["The learned potential PET-MAD, first guess at the structure, which DFT may not use (24 atoms): 14 s on 4 vCPUs (AMD EPYC).", "r²SCAN single point (24 atoms, 20 k-points, spin-polarised): 1.9 min on 4 vCPUs (Intel Xeon).", "r²SCAN single point, 17 runs: from 16 s (24 atoms, 84 k-points, light settings) to 3.0 min (24 atoms, 128 k-points, spin-polarised) on 16 vCPUs, summing to 24 min.", "r²SCAN relaxation (24 atoms, 81 k-points, spin-polarised, 5 steps): 2.4 min on 16 vCPUs (Intel Xeon).", "r²SCAN single point with band energies (24 atoms, 128 k-points, bands at 74 k-points, spin-polarised): 3.0 min on 16 vCPUs (Intel Xeon).", "Together these used 8.1 vCPU-hours."]}}